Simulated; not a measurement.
{"formula": "Y3Ni2Cu9", "space_group": "Immm", "property": "orbital make-up of the electronic states", "method": {"name": "r²SCAN, with Löwdin's projections of the states", "program": "our DFT code", "known_error": "In our tests on 61 crystals, our DFT code and VASP agreed within 0.05 eV on a centre and 1 point on a share nine times in ten, but another choice of orbitals often changes a share by 10 to 60% of itself, and typically moves a centre by 0.1 eV, or by 0.3 for an early metal's d and 0.7 for a metal's p."}, "notes": ["Our DFT code projects the states on free atoms' orbitals, made orthogonal by Löwdin's method, and our own script averages over energy, so counts and shares are approximate.", "A shell's centre is the mean energy of the middle 80% of its filled states, over all its element's atoms, and its marks are the means around their 10% and 90% points. Its count includes its share of the bonds, so a formally empty shell has one too.", "Energies are from the Fermi level, and states are counted down to −12 eV, or −17 for Y 4d. A shell may have gaps between its marks, so its centre is a mean and needn't be a level. Weight in a distant band can pull a mark far out, and the centre too.", "Densities of states are of both spins, and are converged to about 5%, except beside narrow peaks and in dips. Those at the Fermi level are averaged over about 0.1 eV, so beside a steep edge they take in its tail.", "The rest of the states lies in shells that aren't named, such as most elements' outer s, or in no orbital, as between the atoms. Most metals' empty p shells aren't projected on, so their neighbours' counts and shares take in part of that weight.", "The d shell of Y is wide enough to take in part of the neighbours' states, so its weight in the filled states and at the Fermi level can be too high."], "structure": {"cell": {"a": 4.076, "b": 8.743, "c": 11.908}, "sites": [["Y", "2a", 0, 0, 0], ["Y", "4i", 0, 0, 0.3091], ["Ni", "4h", 0, 0.1953, 0.5], ["Cu", "2d", 0.5, 0, 0.5], ["Cu", "8l", 0, 0.2776, 0.1179], ["Cu", "8l", 0, 0.3542, 0.3276]], "relaxed_in": "r²SCAN", "starting_structure": "a calculated one from the Alexandria database"}, "values": {"filled_shells": {"Y 4d": {"electrons_per_atom": 2.3, "centre_eV": -2.71, "lower_mark_eV": -5.2, "upper_mark_eV": -0.4}, "Ni 3d": {"electrons_per_atom": 9.0, "centre_eV": -1.61, "lower_mark_eV": -3.5, "upper_mark_eV": -0.8}, "Cu 3d": {"electrons_per_atom": 9.7, "centre_eV": -3.23, "lower_mark_eV": -4.2, "upper_mark_eV": -2.0}}, "states_at_the_fermi_level_per_eV_per_atom": 0.46, "mean_states_per_eV_per_atom_in_ranges_from_the_fermi_level": {"−1.5 to 0 eV": 0.9, "−0.3 to 0 eV": 0.4, "0 to 0.3 eV": 0.51, "0 to 1.5 eV": 0.55}, "shares_at_the_fermi_level_percent": {"Y 4d": 34, "Ni 3d": 16, "Cu 3d": 13, "the rest": 37}, "states_at_the_fermi_level_per_eV_per_atom_of_its_element": {"Y 4d": 0.73, "Ni 3d": 0.51, "Cu 3d": 0.089}}, "ground_state": {"method": "r²SCAN", "program": "our DFT code", "energy_above_hull_meV_per_atom": 44, "magnetic_order": "none"}, "notes_on_the_results": {"notes": ["Within 1.5 eV of the Fermi level the density of states, per eV and atom and averaged over about 0.1 eV, is highest (1.77) at −1.45 eV. Within 1.5 eV of the Fermi level it is lowest (0.40) at −0.15 eV."]}, "run_times": {"this_property": ["Our DFT code, r²SCAN single point with density of states (14 atoms, 10×10×10 k-mesh, 18×18×18 k-mesh for the density of states): 3.2 min on 16 vCPUs (Intel Xeon)."]}}